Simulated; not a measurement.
{"formula": "V(CO3)2", "space_group": "P2_1/c", "property": "lattice thermal conductivity", "of": {"temperature_K": 300}, "method": {"name": "the phonons' Boltzmann equation with three-phonon, four-phonon and isotope scattering but none by spins, and wave-like tunnelling between branches, on forces from r²SCAN+U", "program": "The DFT code, phono3py 4.13 and FourPhonon 1.3, with our own scripts for the force constants", "known_error": "In our test of r²SCAN near 300 K on 44 crystals that are bonded in three dimensions, it lay typically 13% above single crystals' measured values and 50% above polycrystals', and one in ten was off by a factor of 2. None of those was a metal or a magnet, or held hydrogen."}, "notes": ["The crystal is taken as perfectly ordered, and any mixing of its elements on one kind of site, as in a solid solution, would usually lower the conductivity, and greatly if their masses differ widely.", "The conductivity is a mean over directions, for the perfect lattice as it is at 0 K, whether or not that survives to this temperature.", "The force constants were fitted to the forces in 78 randomly displaced supercells, with Born charges found by perturbation theory with PBEsol+U, on the crystal as relaxed in that, with a U of 2.4 eV on V.", "The forces are those of the ferromagnetic state that was calculated, at 0 K. Heat that the spins carry is left out, and so is their scattering of phonons. That scattering would lower the lattice's part, above all where the spins are disordered. In our test at 300 K, MnF₂, MnO and MnTe, and NiO and Fe₂O₃ with a U, came out at 0.7 to 1.4 times their measured conductivities, but Cr₂O₃ at 3.4 times.", "The strongest bonds set the cubic forces' share, which says little of a loosely held atom.", "The carriers' medians are weighted by the heat that each mode carries, and that of the free path needn't be the product of the other two. These medians follow whichever modes still carry the heat, so more scattering can raise them.", "The carriers' speed along a direction is only its part that way, and the figures that name no direction are of the mean.", "Branches are counted from the lowest at each wavevector.", "The phonons' mesh has 405 wavevectors, and a listed mode's share of the heat is that of all its equivalent wavevectors together. The modes nearest Γ also stand for the longer waves that the mesh misses, so their shares, and those of the lowest frequencies, depend on the mesh. The four-phonon rates are sampled at random, so the lifetime and share of a mode that is scattered mostly that way can be far off.", "Tunnelling between branches is in the conductivity, and is left out of the shares of the heat and of the medians.", "An element's sites are numbered in the order in which the structure lists them.", "The heat capacity and the diffusivity too are the vibrations' alone.", "Wavevectors q are in the reciprocal axes of the conventional cell.", "The remaining notes are on the crystal's structure and ground state.", "r²SCAN+U can choose the wrong magnetic order, or give one to a crystal that really has none.", "A U can give moments to a compound with one d electron that really has none, as it does the metal SrVO₃, and VO₂, whose ions really pair."], "structure": {"cell": {"a": 4.556, "b": 5.454, "c": 9.163, "beta": 120.24}, "sites": [["V", "2a", 0, 0, 0], ["C", "4e", 0.331, 0.2306, 0.8251], ["O", "4e", 0.0717, 0.1941, 0.8376], ["O", "4e", 0.3093, 0.2043, 0.1863], ["O", "4e", 0.3654, 0.7021, 0.5449]], "relaxed_in": "r²SCAN+U (U = 1 eV on V)", "starting_structure": "a calculated one from the Alexandria database"}, "values": {"conductivity_W_per_m_K": 3.8, "conductivity_by_axis_W_per_m_K": {"a": 4.9, "b": 1.8, "c": 4.0}, "principal_conductivities_W_per_m_K": [1.8, 4.0, 5.6], "isotopically_pure_conductivity_W_per_m_K": 3.8, "conductivity_in_100_nm_grains_W_per_m_K": 3.2, "conductivity_by_axis_within_one_100_nm_grain_W_per_m_K": {"a": 4.2, "b": 1.4, "c": 3.4}, "frequency_below_which_heat_is_carried_in_100_nm_grains_cm-1": {"50%": 92, "90%": 261}, "percent_of_heat_by_the_lowest_three_branches_in_100_nm_grains": 49, "lattice_thermal_diffusivity_mm2_per_s": 1.7, "isochoric_heat_capacity_MJ_per_m3_K": 2.21, "heat_carriers": {"median_free_path_nm": 11, "median_speed_km_per_s": 3.2, "median_lifetime_ps": 3.2, "percent_of_heat_capacity_that_carries_half_the_heat": 1.9}, "heat_carriers_along_the_best_direction": {"median_speed_km_per_s": 2.9, "median_lifetime_ps": 3.2, "percent_of_heat_capacity_that_carries_half_the_heat": 1.2}, "heat_carriers_along_the_worst_direction": {"median_speed_km_per_s": 1.7, "median_lifetime_ps": 4.1, "percent_of_heat_capacity_that_carries_half_the_heat": 0.62}, "frequency_below_which_heat_is_carried_cm-1": {"50%": 78, "90%": 237}, "percent_of_heat_by_frequency_cm-1": {"0 to 50": 26, "50 to 100": 34, "100 to 150": 18, "150 to 200": 9, "200 to 250": 5, "250 to 300": 2, "300 to 350": 1, "350 to 400": 2, "over 400": 4}, "percent_of_heat_by_branch": {"1": 22, "2": 23, "3": 11, "4": 11, "5": 5, "6": 5, "7 to 54": 23}, "modes_that_carry_the_most_heat": [{"branch": 1, "at": "q = (0, 1/9, 1/5)", "equivalent_wavevectors": 4, "frequency_cm-1": 29, "speed_km_per_s": 4.6, "lifetime_ps": 14, "percent_of_heat": 2.8}, {"branch": 2, "at": "q = (0, 1/9, 1/5)", "equivalent_wavevectors": 4, "frequency_cm-1": 42, "speed_km_per_s": 4.6, "lifetime_ps": 12, "percent_of_heat": 2.4}, {"branch": 2, "at": "q = (1/9, 0, −2/9)", "equivalent_wavevectors": 2, "frequency_cm-1": 47, "speed_km_per_s": 4.9, "lifetime_ps": 12, "percent_of_heat": 1.9}, {"branch": 2, "at": "q = (1/9, 1/9, −2/9)", "equivalent_wavevectors": 4, "frequency_cm-1": 52, "speed_km_per_s": 5.1, "lifetime_ps": 7.2, "percent_of_heat": 1.9}, {"branch": 2, "at": "q = (1/9, 0, −1/45)", "equivalent_wavevectors": 2, "frequency_cm-1": 38, "speed_km_per_s": 4.1, "lifetime_ps": 16, "percent_of_heat": 1.7}, {"branch": 2, "at": "q = (0, 1/9, 0)", "equivalent_wavevectors": 2, "frequency_cm-1": 19, "speed_km_per_s": 2.7, "lifetime_ps": 47, "percent_of_heat": 1.6}, {"branch": 1, "at": "q = (1/9, 0, −1/45)", "equivalent_wavevectors": 2, "frequency_cm-1": 31, "speed_km_per_s": 3.6, "lifetime_ps": 20, "percent_of_heat": 1.6}, {"branch": 4, "at": "q = (1/9, 1/9, −1/45)", "equivalent_wavevectors": 4, "frequency_cm-1": 76, "speed_km_per_s": 5.4, "lifetime_ps": 5.4, "percent_of_heat": 1.6}], "heat_capacity_weighted_anharmonic_linewidth_percent_of_frequency": 2.8, "cubic_forces_at_classical_thermal_displacements_percent_of_harmonic": 13, "four_phonon_percent_of_heat_carrying_phonons_scattering": 28, "tunnelling_percent_of_conductivity": 11}, "ground_state": {"method": "r²SCAN+U", "program": "dft", "energy_above_hull_meV_per_atom": 53, "magnetic_order": "ferromagnetic"}, "notes_on_the_results": {"notes": ["The direction of the lowest principal value lies along b.", "The conductivity would be 41% higher without four-phonon scattering, and 1% lower in the relaxation-time approximation.", "Our own correction for the longest sound waves, which phono3py's mesh samples poorly, gives 11% of the conductivity.", "The grains' walls are taken to scatter every phonon. The conductivity in grains includes 0.42 W/(m K) of tunnelling, which was calculated again with the walls' scattering added to the modes' widths. The values by axis within one grain include tunnelling.", "Tunnelling isn't calculated again for the mean values without four-phonon scattering and with one isotope of each element, but is held at 0.42 W/(m K).", "By the fitted force constants, the lowest optical mode at Γ is 58 cm⁻¹, with 82% of its kinetic energy on O (41% on O2 and 29% on O1) and 18% on C; and the lowest mode of the waves that double the cell, at q = (0, 1/2, 1/2), is 53 cm⁻¹, with 54% of its kinetic energy on O (20% on O3 and 19% on O1) and 36% on V. A mode can be low because its atoms are heavy, so these shares needn't show which atom is held most loosely.", "A separate calculation of its harmonic spectrum, by frozen waves, found no imaginary mode at its own wavevectors."]}, "run_times": {"this_property": ["Drawing of randomly displaced supercells: 2 s on 4 vCPUs (Intel Xeon).", "r²SCAN+U single point, 82 runs (spin-polarised): from 14 s (54 atoms, 12 k-points) to 2.0 min (90 atoms, 3×3×3 k-mesh) on 16 vCPUs, summing to 50 min.", "PBEsol+U single point, 4 runs (18 atoms, spin-polarised): from 8 s (24 k-points, light settings) to 15 s (48 k-points) on 4 vCPUs (Intel Xeon), summing to 47 s.", "PBEsol+U single point (18 atoms, 200 k-points, spin-polarised): 13 s on 16 vCPUs (AMD EPYC).", "PBEsol+U search for the lowest filling of the orbitals, 2 runs (18 atoms, 18 k-points, spin-polarised, light settings): 7 to 80 s each on 4 vCPUs (Intel Xeon).", "PBEsol+U relaxation, 2 runs (18 atoms, spin-polarised): 11 s (54 k-points, 2 steps) and 17 s (48 k-points, 11 steps) on 16 vCPUs (AMD EPYC).", "PBEsol+U single point with band energies, 3 runs (18 atoms, 200 k-points, spin-polarised): from 10 s (bands at 15 k-points) to 18 s (bands at 102 k-points) on 16 vCPUs, summing to 40 s.", "PBEsol+U DFPT permittivity and Born charges with their ground state (18 atoms, 120 k-points, further k-points of its own for the field's response, spin-polarised): 53 s on 16 vCPUs (AMD EPYC).", "phono3py and FourPhonon, phonon Boltzmann transport with three-phonon scattering and randomly sampled four-phonon processes, after a fit of force constants to given forces (18 atoms, 405 three-phonon q-points): 5.3 min on 16 vCPUs (AMD EPYC).", "Together these used 16 vCPU-hours."]}}